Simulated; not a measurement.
{"formula": "C8H24FeGe4N2S10", "space_group": "I-4", "property": "electric field gradients and quadrupole couplings", "method": {"name": "r²SCAN+rVV10", "program": "dft", "known_error": "In our tests on 74 crystals, none a known magnet or with a U, 83 quadrupole couplings lay typically 10% from the measured ones, but small ones can be far off, and in four salts with nearly degenerate d orbitals Fe's Mössbauer splittings were mostly 1.6 to 3 times too large."}, "notes": ["The gradients are for atoms at rest. Vzz is the tensor's principal value of largest size. A coupling is the size of eQVzz/h, for the isotope's tabulated quadrupole moment Q (Stone, IAEA, INDC(NDS)-0833, 2021). A site's number counts its element's sites in the structure's order.", "The gradients are those of the magnetic state, whose order, uneven filling of the orbitals or slight distortion can give a site a gradient or an asymmetry that the structure's symmetry forbids. Where it makes a site's atoms differ, the largest is given. An NQR line leaves out the hyperfine field of that order, which would split it.", "Our tests had no ²H, and no ¹⁴N in a molecule. Where water or a CH₃, NH₃ or NH₄ group turns, a measured coupling is an average, and can be far smaller.", "The remaining notes are on the crystal's structure and ground state.", "Without a U, the gap in r²SCAN+rVV10 of a compound with moments on an open d shell can be several times too narrow.", "r²SCAN+rVV10 can choose the wrong magnetic order, or give one to a crystal that really has none."], "structure": {"cell": {"a": 9.368, "c": 14.181}, "sites": [["N", "2a", 0, 0, 0], ["N", "2c", 0, 0.5, 0.25], ["H", "8g", -0.0265, 0.151, 0.1058], ["H", "8g", 0.0702, 0.8539, 0.8966], ["H", "8g", 0.0628, 0.6414, 0.1445], ["H", "8g", 0.1014, 0.6244, 0.3536], ["H", "8g", 0.0501, 0.283, 0.2343], ["H", "8g", 0.2003, 0.9001, 0.9838], ["Fe", "2b", 0, 0, 0.5], ["Ge", "8g", 0.0684, 0.6797, 0.6603], ["C", "8g", 0.0306, 0.3748, 0.1889], ["C", "8g", 0.06, 0.1146, 0.0609], ["S", "4f", 0, 0.5, 0.5653], ["S", "8g", 0.1152, 0.2461, 0.7479], ["S", "8g", 0.146, 0.1592, 0.421]], "relaxed_in": "r²SCAN+rVV10", "starting_structure": "a calculated one from the Materials Project"}, "values": {"sites": {"N1": {"Vzz_1e21_V_per_m2": -0.013, "asymmetry": 0.0, "Vzz_axis": "along c", "isotope": "14N", "quadrupole_coupling_size_MHz": 0.0065, "highest_NQR_line_MHz": 0.0048}, "N2": {"Vzz_1e21_V_per_m2": 0.083, "asymmetry": 0.0, "Vzz_axis": "along c", "isotope": "14N", "quadrupole_coupling_size_MHz": 0.041, "highest_NQR_line_MHz": 0.031}, "H1": {"Vzz_1e21_V_per_m2": 2.74, "asymmetry": 0.11, "isotope": "2H", "quadrupole_coupling_size_MHz": 0.19, "highest_NQR_line_MHz": 0.147}, "H2": {"Vzz_1e21_V_per_m2": 2.65, "asymmetry": 0.1, "isotope": "2H", "quadrupole_coupling_size_MHz": 0.183, "highest_NQR_line_MHz": 0.142}, "H3": {"Vzz_1e21_V_per_m2": 2.62, "asymmetry": 0.11, "isotope": "2H", "quadrupole_coupling_size_MHz": 0.181, "highest_NQR_line_MHz": 0.141}, "H4": {"Vzz_1e21_V_per_m2": 2.67, "asymmetry": 0.1, "isotope": "2H", "quadrupole_coupling_size_MHz": 0.185, "highest_NQR_line_MHz": 0.143}, "H5": {"Vzz_1e21_V_per_m2": 2.65, "asymmetry": 0.1, "isotope": "2H", "quadrupole_coupling_size_MHz": 0.183, "highest_NQR_line_MHz": 0.142}, "H6": {"Vzz_1e21_V_per_m2": 2.68, "asymmetry": 0.1, "isotope": "2H", "quadrupole_coupling_size_MHz": 0.185, "highest_NQR_line_MHz": 0.144}, "Fe": {"Vzz_1e21_V_per_m2": 17.5, "asymmetry": 0.0}, "Ge": {"Vzz_1e21_V_per_m2": -5.49, "asymmetry": 0.25, "isotope": "73Ge", "quadrupole_coupling_size_MHz": 26.0, "highest_NQR_line_MHz": 4.32}, "C1": {"Vzz_1e21_V_per_m2": 4.03, "asymmetry": 0.04}, "C2": {"Vzz_1e21_V_per_m2": 4.1, "asymmetry": 0.04}, "S1": {"Vzz_1e21_V_per_m2": -17.6, "asymmetry": 0.52, "isotope": "33S", "quadrupole_coupling_size_MHz": 29.5, "highest_NQR_line_MHz": 15.4}, "S2": {"Vzz_1e21_V_per_m2": -17.0, "asymmetry": 0.49, "isotope": "33S", "quadrupole_coupling_size_MHz": 28.5, "highest_NQR_line_MHz": 14.8}, "S3": {"Vzz_1e21_V_per_m2": 16.5, "asymmetry": 0.23, "isotope": "33S", "quadrupole_coupling_size_MHz": 27.6, "highest_NQR_line_MHz": 13.9}}}, "ground_state": {"method": "r²SCAN+rVV10", "program": "dft", "energy_above_hull_meV_per_atom": 60, "magnetic_order": "antiferromagnetic"}, "notes_on_the_results": {"notes": ["By Löwdin's projections, N1's p orbital along the axis of Vzz holds 1.22 electrons, and the two across it 1.22 each on average; N2's p orbital along the axis of Vzz holds 1.22 electrons, and the two across it 1.22 each on average. These counts move charge from anions to cations, so they compare only between sites with like neighbours, and to about 0.03 electron. In our tests an imbalance of under 0.2 electron followed the gradient poorly.", "The remaining notes are on the crystal's structure and ground state.", "The spins lie 9.4 Å or more apart and hardly couple, so they would be paramagnetic at all but the lowest temperatures."]}, "run_times": {"this_property": ["r²SCAN+rVV10 single point with electric field gradients (98 atoms, 32 k-points, spin-polarised): 97 s on 16 vCPUs (AMD EPYC).", "r²SCAN+rVV10 single point (98 atoms, 32 k-points, spin-polarised): 2.5 min on 16 vCPUs (AMD EPYC).", "Together these used 65 vCPU-minutes."]}}